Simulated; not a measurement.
{"formula": "ZnSb2O4", "space_group": "P4_2/mbc", "property": "point defect", "of": {"defect": "Sn on Sb's site"}, "method": {"name": "HSE06 supercell at one k-point, with the atoms held where r²SCAN left them after a search in PBEsol, and corrected for its size", "program": "VASP 6.6.1, with our DFT code for the band gap and the permittivities, and pydefect 0.10.1 for the correction", "known_error": "Twenty donors' levels were 0.13 eV from measured ones on average, but the eight deeper than 0.1 eV were 0.3 off and the worst 1.2; it binds localised holes less deeply than our study in r²SCAN, by up to 2 eV in the widest gaps."}, "notes": ["Charges from +1 to −1 were calculated, in a supercell of 56 atoms whose images lie 10.4 Å apart. There, at one mean-value k-point, away from Γ, VASP relaxed eight defect structures with PBEsol, and then, with r²SCAN, the best at each charge that the defect held. A relaxation stops, often at its first step in the second functional, once it is predicted to gain under 4 meV more in the first or 8 meV in the second, and that gain is counted. One that runs out of steps may have up to 50 meV left. The size correction (after Kumagai and Oba) uses a static permittivity of 10.3 to 11.8 by axis.", "VASP then ran HSE06 on four of the defect's structures and on the perfect cell, with the atoms held. Those are the states that were stable in r²SCAN or might become so, and the hybrid hasn't tested any other charge. The valence-band top is the perfect cell's highest level, moved by r²SCAN's step from its k-point to the true top, and the gap of 3.6 eV is HSE06's by our DFT code. These values leave out spin–orbit coupling, which hardly changes the ground state's gap.", "Only the nearest neighbours are listed, so longer bonds may be left out.", "The remaining notes are on the crystal's structure and ground state.", "The gap in r²SCAN is typically 20 to 30% too narrow, by our tests."], "caution": "Some of these results are doubtful; see the notes after them.", "structure": {"cell": {"a": 8.559, "c": 5.949}, "sites": [["Zn", "4d", 0, 0.5, 0.25], ["Sb", "8h", 0.1633, 0.1782, 0], ["O", "8g", 0.1806, 0.6806, 0.25], ["O", "8h", 0.138, 0.4043, 0]], "relaxed_in": "r²SCAN", "starting_structure": "a measured one from the Crystallography Open Database"}, "values": {"host_band_gap_eV": 3.63, "stable_charges": [1, 0, -1], "transition_levels": [{"charges": "+1/0", "above_valence_band_eV": 0.96, "below_conduction_band_eV": 2.67}, {"charges": "0/-1", "above_valence_band_eV": 1.32, "below_conduction_band_eV": 2.31}]}, "ground_state": {"method": "r²SCAN", "program": "our DFT code", "energy_above_hull_meV_per_atom": 0, "magnetic_order": "none"}, "notes_on_the_results": {"notes": ["As the Fermi level rises through the gap, the defect's charge goes from +1 to 0, then −1. (+1/0) lies 0.96 eV above the valence-band top and 2.67 eV below the conduction-band bottom. (0/−1) lies 1.32 eV above the valence-band top and 2.31 eV below the conduction-band bottom.", "Counting from the valence-band top, the study from r²SCAN's energies, in the same gap, has (+1/0) unsettled at 0.70 eV; (0/−1) at 1.51 eV. That study's energy at a charge of 0 isn't plain r²SCAN's, whose self-interaction tends to spread a carrier. The trapped hole's energy is taken from its orbital, as calculated in the same structure without that carrier.", "At a charge of −1, it has 3 O at 2.08 to 2.11 Å, where Sb had 3 O at 1.95 to 2.00 Å. At a charge of 0, with one unpaired electron and 61% of the atoms' spin on one Sn and one O, it has 3 O at 2.00 to 2.02 Å, where Sb had 3 O at 1.95 to 2.00 Å. At a charge of +1, it has 4 O at 1.96 to 2.12 Å, where Sb had 3 O at 1.95 to 2.00 Å, and lies 0.5 Å off the site.", "With self-interaction taken out, the study in r²SCAN traps a hole 1.51 eV from the valence-band top, at a charge of 0. Methods can differ by half an eV or more on such a carrier, even on one structure.", "HSE06 often makes so wide a gap too narrow, by a few tenths of an eV or, in the widest, by over 2 eV, so levels may lie further from one edge or both than is given, and one just inside the true gap may be missed.", "The remaining notes are on the crystal's structure and ground state.", "Learned potentials relaxed some other structures of this formula and put them higher, and DFT didn't calculate them, so one may still be lower."]}, "run_times": {"this_property": ["Our DFT code, r²SCAN single point (28 atoms, 24 k-points): 15 s on 4 vCPUs (AMD EPYC).", "Our DFT code, HSE06 single point with band energies (28 atoms, 16 k-points, bands at 2 k-points): 1.8 min on 16 vCPUs (AMD EPYC).", "Our DFT code, r²SCAN single point with band energies (28 atoms, 54 k-points, bands at 4 k-points): 21 s on 4 vCPUs (AMD EPYC).", "Our DFT code, r²SCAN DFPT Γ-point phonons, permittivity and Born charges with their ground state (28 atoms, 24 k-points, further k-points of its own for the field's response): 74 s on 16 vCPUs (AMD EPYC).", "pydefect, finite-size charge corrections, 16 runs: 2 to 3 s each on 4 vCPUs (AMD EPYC), summing to 38 s.", "Its runs, timed or not, include those on the perfect crystal, and the semilocal search for the defect's structures."]}}